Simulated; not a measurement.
{"formula": "AgBr", "space_group": "Fm-3m", "property": "the optical frequencies, with the atoms that move in each", "method": {"name": "lattice dynamics at Γ, starting from the crystal as relaxed in optB86b-vdW", "program": "VASP 6.6.1", "run_in": "optB86b-vdW", "as_run": ["VASP calculated the vibrations at Γ from displacements in optB86b-vdW, for the relaxed crystal."], "in_general": "The harmonic frequencies at the zone centre of the primitive cell are calculated in the ground state's own method and magnetic order, for a metal or an insulator. They leave out the longitudinal shift, anharmonicity and the rest of the zone, so they can't show that a crystal is stable. Against 15 or more crystals' measurements, r²SCAN's and HSE06's highest frequency was typically 2 or 3% off, more if soft. Our DFT code gives the force constants, or VASP the forces on displaced atoms, from which our own scripts take them. The scripts impose the crystal's symmetry and the acoustic sum rule, and find the modes."}, "notes": ["VASP calculated the vibrations at Γ from displacements in optB86b-vdW, for the relaxed crystal."], "values": {"lowest_optical_vibration_at_Γ_in_cm⁻¹": 87, "highest_vibration_at_Γ_without_the_longitudinal_shift_in_cm⁻¹": 87}, "structure": {"cell": {"a": 5.75}, "sites": [["Ag", "4a", 0, 0, 0], ["Br", "4b", 0.5, 0.5, 0.5]], "relaxed_in": "optB86b-vdW", "starting_structure": "a measured one from the Crystallography Open Database"}, "notes_on_the_results": {"notes": ["Optical vibrations at Γ in cm⁻¹: 87 (×3). Its kinetic energy is 57% Br and 43% Ag. In a polar crystal these are the transverse frequencies.", "Each element's frequency in cm⁻¹, if one of its atoms moved in every primitive cell, all in step, with the other atoms held, as a root mean square over sites and directions: Ag 57 and Br 66. The root mean square of all the frequencies at Γ, with the three acoustic ones as zero, is 62 cm⁻¹."]}, "run_times": {"this_calculation": ["VASP, optB86b-vdW forces in one displaced cell for Γ phonons, 2 runs (2 atoms, 7×7×7 k-mesh): 23 to 27 s each on 16 vCPUs."]}}